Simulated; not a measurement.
{"formula": "Bi12GeO20", "space_group": "I23", "property": "the elastic constants, and the bulk, shear and Young's moduli", "method": {"name": "small strains, starting from the crystal as relaxed in LAK", "program": "VASP 6.6.1", "run_in": "LAK", "as_run": ["VASP strained the relaxed crystal, in LAK."], "in_general": "The cell is strained slightly along each independent direction, its atoms are relaxed, and the elastic constants are read from the stresses, in the ground state's own method and magnetic order. The moduli are Hill's means for a dense polycrystal at 0 K. They say how a perfect crystal gives at first, and nothing of when it yields or breaks. Our DFT code, VASP or ABINIT gives the forces and stresses, and our own scripts fit the constants to them. Outside our DFT code they also relax the atoms, and they correct VASP's stress for its cutoff."}, "notes": ["VASP strained the relaxed crystal, in LAK."], "structure": {"cell": {"a": 10.367}, "sites": [["Bi", "24f", 0.0172, 0.1776, 0.6823], ["Ge", "2a", 0, 0, 0], ["O", "8c", 0.0994, 0.0994, 0.0994], ["O", "8c", 0.3062, 0.3062, 0.3062], ["O", "24f", 0.0142, 0.3662, 0.2533]], "relaxed_in": "LAK", "starting_structure": "a measured one from the Crystallography Open Database"}, "values": {"bulk_modulus_in_GPa": 58, "shear_modulus_in_GPa": 31, "Young's_modulus_in_GPa": 79}, "notes_on_the_results": {"notes": ["Elastic constants in GPa (atoms relaxed under strains of about 1%): C₁₁ = 118, C₁₂ = 28.3, C₄₄ = 24.0.", "A polycrystal, by Hill's mean: bulk modulus 58.0 GPa, shear modulus 30.8 GPa, Young's modulus 78.6 GPa, Poisson's ratio 0.27."]}, "run_times": {"this_calculation": ["The learned potential PET-OMat, finite-difference Hessian to precondition DFT's relaxation, 3 runs (33 atoms): 6 to 22 s each on 4 vCPUs (AMD EPYC), summing to 50 s.", "VASP, LAK relaxation in a fixed cell for the elastic constants, 3 runs (33 atoms, 32 k-points): from 8.7 min (2 steps) to 2.4 h (10 steps) on 16 vCPUs, summing to 3.4 h.", "Together these used 55 vCPU-hours."]}}